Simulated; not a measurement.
{"material": "W on In₂AsP(001)", "family": "semiconductors under one contact", "design": {"semiconductor": "In2AsP", "face": "(001)", "contact": "W"}, "name": "W on In₂AsP(001)", "semiconductor": "In2AsP", "semiconductor_face": "(001)", "contact": "W", "contact_structure": "bcc", "contact_space_group": "Im-3m", "spin": "none, so any magnetic order is left out", "terminating_element": null, "segregated_element": null, "method": "Periodic cells of alternating semiconductor and contact, each with two interfaces and its own orientation of the contact, which takes the strain. The learned potential PET-MAD chose each cell's endings and arrangement. Our DFT code then relaxed all but the semiconductor's middle in r²SCAN (PAW, 480 eV). A barrier joins r²SCAN's Fermi level to the bulk's HSE06 band edges through the electrostatic potential in that middle, with spin–orbit coupling in the valence edge. It and the interface energy are means of the cell's two interfaces. The interface energy is against the bulk semiconductor and the strained contact, whose strain energy is the learned potential's, at the chemical potentials given, which are in the middle of any range that is left free, and against the pure element for any added atoms. That with no reservoir has each cell at the potentials that favour it least, of those that the two crystals allow with the difference between the two mixed elements held as given. A relaxation has settled once its forces are under 0.12 eV/Å and the next step promises under 0.03 eV, or once they are under 0.35 eV/Å and two steps have gained under 0.03 eV.", "check_against_measurements": {"summary": "The calculated electron barriers were compared with 84 published values, for cleanly laid metals and a few silicides on 16 semiconductors, and their difference between two semiconductors under one contact was 0.42 eV off (root mean square), or 0.38 eV without two partly finished cases. Diamond, SiC, GaN and ZnO were then set aside, as their barriers had been 0.6 to 1.2 eV off in separate checks of changing the contact, and on the other eleven it was 0.30 eV off, against 0.58 eV for predicting none, with barriers that were 0.16 eV too low on average, and nearly 0.4 eV on ZnS, ZnTe and CdTe. The difference between two contacts on one III–V crystal was worse than predicting none, and so was that between two nitrides or other such compounds on Si or Ge. On Ge, counting a later comparison, six of the seven contacts that were calculated under 0.35 eV measure 0.49 to 0.60. The ordered alloys, InAs, GaSb, AlSb, AlP, BP, BAs, BeTe, CdSe, the polar faces of CdS, compound contacts on any of these but Si and Ge, hole barriers, interface energies and the effect of changing the face are unchecked.", "properties": {"electron barrier": {"bar": "missed, with an error in a change of 0.42 eV, against a bar of 0.40 and 1.50 for predicting no change, once two partly finished cases are counted", "least_change_taken_as_resolved": "0.45 eV"}}, "failed": {"a barrier's change between two contacts on one III–V crystal": "an error in a change of 0.22 eV, against a bar of 0.40 and 0.17 for predicting no change", "a barrier's change between two nitrides or other such compounds on Si or Ge": "an error in a change of 0.36 eV, against a bar of 0.40 and 0.26 for predicting no change"}}, "notes": ["with one cell, the barrier is that of the arrangement found, and another search could give a different one", "arsenic's chemical potential is against its layers as r²SCAN relaxed them, which lie much further apart than in grey arsenic", "every interface is clean and at 0 K; the search lets the outer 3 to 4 Å of each crystal mix, which for a reactive metal can take up most or all of the contact, as that may be only 11 Å thick", "the search is short and can miss the lowest arrangement, and the barriers have no image lowering or band bending", "the k-mesh is shifted to leave out the zone's centre, so states at a band's very edge aren't sampled; a negative barrier means that the Fermi level lies in the band, and its size is rough", "VASP supplied the band edges' small steps from the k-mesh to the true extrema, and the spin–orbit shift", "the two mixed elements' chemical potentials differ as the energies of formation of InAs and InP do, or as nearly as the contact allows", "In₂AsP is an ordered crystal, which stands for the alloy with equal parts"], "caution": "Some of these results are doubtful; see the notes after them.", "electron_barrier_eV": -0.05, "hole_barrier_eV": 0.8, "hse06_band_gap_eV": 0.75, "interface_energy_J_per_m2": 1.43, "interface_energy_with_no_reservoir_J_per_m2": 1.73, "values_are": "means over the cells", "cells_without_a_result": 0, "barrier_standard_error_eV": 0.14, "barrier_standard_error_is": "from the 0.14 eV by which such a contact's cells usually scatter", "chemical_potentials_against_the_elements_eV": {"In": -0.37, "As": -0.39, "P": -0.37, "W": 0.0}, "cells": [{"contact_face": "(100)", "contact_strains_percent": [-0.1, -0.1], "area_angstrom2": 90.2, "formula": "As26In45P28W72", "electron_barrier_eV": -0.05, "hole_barrier_eV": 0.8, "interface_energy_J_per_m2": 1.43, "k_mesh": [4, 4, 1], "largest_force_eV_per_angstrom": 0.051, "relaxation_settled": true, "thickest_mixed_layer_angstrom": 0.0, "contact_atoms": 72, "contact_atoms_over_3.6_angstrom_from_the_semiconductors": 40, "structure_from_the_learned_potential": {"lattice_angstrom": [[-8.495, 4.248, 0.0], [-4.247, -8.496, 0.0], [-0.058, 1.573, 41.137]], "species": ["W", "W", "W", "W", "W", "W", "W", "W", "W", "W", "W", "W", "W", "W", "W", "W", "W", "W", "W", "W", "W", "W", "W", "W", "W", "W", "W", "P", "P", "P", "P", "P", "P", "As", "In", "In", "In", "In", "In", "As", "As", "As", "As", "As", "In", "In", "In", "In", "In", "P", "P", "P", "P", "P", "In", "In", "In", "In", "In", "As", "As", "As", "As", "As", "In", "In", "In", "In", "In", "P", "P", "P", "P", "P", "In", "In", "In", "In", "In", "As", "As", "As", "As", "As", "In", "In", "In", "In", "In", "P", "P", "P", "P", "P", "In", "In", "In", "In", "In", "As", "As", "As", "As", "As", "In", "In", "In", "In", "In", "P", "P", "P", "P", "P", "In", "In", "In", "In", "In", "As", "As", "As", "As", "As", "P", "P", "W", "W", "W", "W", "W", "W", "W", "W", "W", "W", "W", "W", "W", "W", "W", "W", "W", "W", "W", "W", "W", "W", "W", "W", "W", "W", "W", "W", "W", "W", "W", "W", "W", "W", "W", "W", "W", "W", "W", "W", "W", "W", "W", "W", "W"], "cartesian_positions_angstrom": [[-2.766, -5.053, -18.152], [-5.611, -3.628, -18.154], [-1.349, -2.216, -18.148], [-7.026, -6.46, -18.148], [-7.021, 0.617, -18.127], [-8.437, -2.216, -18.128], [-4.193, -0.796, -18.131], [-9.854, -5.045, -18.118], [-4.182, -7.885, -18.122], [-4.882, -5.762, -16.612], [-3.499, -2.916, -16.611], [-6.316, -1.512, -16.598], [-10.554, -2.922, -16.588], [-2.064, -0.09, -16.579], [-4.906, 1.32, -16.579], [-7.716, 2.749, -16.542], [-9.136, -0.098, -16.525], [-7.731, -4.324, -16.52], [-2.822, -5.052, -15.043], [-5.564, -3.618, -15.039], [-1.392, -2.198, -15.014], [-6.99, -6.476, -15.004], [-6.977, 0.586, -14.981], [-9.859, -5.017, -14.929], [-8.445, -2.19, -14.895], [-4.19, -0.813, -14.863], [-4.188, -7.848, -14.851], [-10.569, -2.83, -13.936], [-6.311, -1.592, -13.934], [-2.067, -0.092, -13.929], [-4.852, 1.43, -13.898], [-3.416, -2.954, -13.873], [-4.957, -5.714, -13.86], [-7.773, 2.581, -13.628], [-8.619, -0.37, -12.511], [-8.365, -4.158, -12.514], [-4.371, -0.294, -11.903], [-4.113, -8.155, -11.844], [-4.246, -4.285, -11.711], [-10.447, -0.035, -10.514], [-6.533, -4.204, -10.515], [-6.593, -0.026, -10.573], [-2.128, 0.016, -10.501], [-10.379, -4.196, -10.53], [-6.374, 2.131, -8.998], [-10.59, -2.147, -8.921], [-6.395, -6.347, -8.935], [-6.398, -2.064, -8.938], [-2.1, -2.125, -8.942], [-8.495, -6.372, -7.501], [-8.495, -2.124, -7.501], [-4.247, -6.372, -7.501], [-4.247, -2.124, -7.501], [-8.495, 2.124, -7.501], [-8.495, -4.248, -6.048], [-8.495, 0.0, -6.048], [-4.247, -4.248, -6.048], [-4.247, 0.0, -6.048], [0.0, 0.0, -6.048], [-10.618, -4.248, -4.501], [-10.618, 0.0, -4.501], [-6.371, -4.248, -4.501], [-6.371, 0.0, -4.501], [-2.124, 0.0, -4.501], [-6.371, 2.124, -2.952], [-10.618, -2.124, -2.952], [-6.371, -6.372, -2.952], [-6.371, -2.124, -2.952], [-2.124, -2.124, -2.952], [-8.495, -6.372, -1.5], [-8.495, -2.124, -1.5], [-4.247, -6.372, -1.5], [-4.247, -2.124, -1.5], [-8.495, 2.124, -1.5], [-8.495, -4.248, -0.047], [-8.495, 0.0, -0.047], [-4.247, -4.248, -0.047], [-4.247, 0.0, -0.047], [0.0, 0.0, -0.047], [-10.618, -4.248, 1.5], [-10.618, 0.0, 1.5], [-6.371, -4.248, 1.5], [-6.371, 0.0, 1.5], [-2.124, 0.0, 1.5], [-6.371, 2.124, 3.048], [-10.618, -2.124, 3.048], [-6.371, -6.372, 3.048], [-6.371, -2.124, 3.048], [-2.124, -2.124, 3.048], [-8.495, -6.372, 4.501], [-8.495, -2.124, 4.501], [-4.247, -6.372, 4.501], [-4.247, -2.124, 4.501], [-8.495, 2.124, 4.501], [-8.495, -4.248, 5.954], [-8.495, 0.0, 5.954], [-4.247, -4.248, 5.954], [-4.247, 0.0, 5.954], [0.0, 0.0, 5.954], [-10.618, -4.248, 7.501], [-10.618, 0.0, 7.501], [-6.371, -4.248, 7.501], [-6.371, 0.0, 7.501], [-2.124, 0.0, 7.501], [-6.508, 2.1, 9.056], [-10.648, -2.098, 9.067], [-6.319, -6.367, 9.014], [-6.378, -2.09, 9.015], [-2.048, -2.161, 9.06], [-4.28, 2.004, 10.362], [-4.253, -2.116, 10.438], [-8.474, -1.957, 10.524], [-4.254, -6.441, 10.585], [-8.511, 1.999, 10.671], [-8.527, -4.271, 11.497], [-3.35, -0.047, 11.732], [-4.496, -4.22, 11.864], [-0.506, -0.102, 12.176], [-8.38, -0.109, 12.475], [-7.075, -4.903, 13.698], [-2.637, -3.392, 13.726], [-9.894, -3.415, 13.753], [-5.754, -1.993, 13.779], [-7.081, 2.207, 13.811], [-4.255, -6.349, 14.063], [-4.246, 0.755, 14.066], [-4.924, -4.183, 14.919], [-12.046, -4.181, 15.016], [-9.211, -5.608, 15.088], [-3.566, -1.371, 15.111], [-6.388, 0.078, 15.102], [-6.38, -6.968, 15.117], [-10.644, -1.364, 15.113], [-7.777, -2.816, 15.141], [-9.154, 1.446, 15.153], [-1.404, -0.663, 16.614], [-8.498, -0.642, 16.646], [-5.644, -2.064, 16.654], [-2.829, -3.474, 16.673], [-7.06, -4.89, 16.668], [-9.919, -3.479, 16.686], [-7.078, 2.193, 16.692], [-4.237, -6.299, 16.693], [-4.247, 0.763, 16.713], [-4.948, -4.182, 18.223], [-12.033, -4.187, 18.236], [-9.205, -5.599, 18.242], [-3.535, -1.359, 18.245], [-10.62, -1.352, 18.247], [-6.37, 0.063, 18.249], [-6.365, -7.022, 18.255], [-9.202, 1.479, 18.258], [-7.784, -2.769, 18.262], [-4.243, 0.772, 19.833], [-7.077, -4.892, 19.819], [-5.662, -2.061, 19.822], [-1.414, -0.644, 19.814], [-4.246, -6.31, 19.832], [-2.827, -3.476, 19.826], [-7.079, 2.188, 19.837], [-9.907, -3.476, 19.831], [-8.493, -0.648, 19.822], [-3.534, -1.351, 21.409], [-6.368, -7.015, 21.417], [-4.956, -4.185, 21.407], [-9.2, 1.482, 21.427], [-12.032, -4.185, 21.424], [-10.614, -1.354, 21.412], [-6.372, 0.066, 21.41], [-9.2, -5.596, 21.418], [-7.787, -2.769, 21.428]]}, "structure_relaxed_in_r2scan": {"lattice_angstrom": [[-8.495, 4.248, 0.0], [-4.247, -8.496, 0.0], [-0.064, 1.579, 41.158]], "species": ["W", "W", "W", "W", "W", "W", "W", "W", "W", "W", "W", "W", "W", "W", "W", "W", "W", "W", "W", "W", "W", "W", "W", "W", "W", "W", "W", "P", "P", "P", "P", "P", "P", "As", "In", "In", "In", "In", "In", "As", "As", "As", "As", "As", "In", "In", "In", "In", "In", "P", "P", "P", "P", "P", "In", "In", "In", "In", "In", "As", "As", "As", "As", "As", "In", "In", "In", "In", "In", "P", "P", "P", "P", "P", "In", "In", "In", "In", "In", "As", "As", "As", "As", "As", "In", "In", "In", "In", "In", "P", "P", "P", "P", "P", "In", "In", "In", "In", "In", "As", "As", "As", "As", "As", "In", "In", "In", "In", "In", "P", "P", "P", "P", "P", "In", "In", "In", "In", "In", "As", "As", "As", "As", "As", "P", "P", "W", "W", "W", "W", "W", "W", "W", "W", "W", "W", "W", "W", "W", "W", "W", "W", "W", "W", "W", "W", "W", "W", "W", "W", "W", "W", "W", "W", "W", "W", "W", "W", "W", "W", "W", "W", "W", "W", "W", "W", "W", "W", "W", "W", "W"], "cartesian_positions_angstrom": [[-2.772, -5.052, -18.167], [-5.616, -3.624, -18.17], [-1.354, -2.216, -18.163], [-7.032, -6.455, -18.165], [-7.026, 0.618, -18.144], [-8.444, -2.215, -18.152], [-4.198, -0.793, -18.149], [-9.86, -5.041, -18.141], [-4.188, -7.883, -18.144], [-4.89, -5.761, -16.611], [-3.504, -2.913, -16.61], [-6.327, -1.514, -16.6], [-10.556, -2.918, -16.594], [-2.071, -0.088, -16.59], [-4.906, 1.319, -16.583], [-7.726, 2.753, -16.551], [-9.145, -0.101, -16.549], [-7.739, -4.319, -16.547], [-2.833, -5.06, -15.044], [-5.564, -3.613, -15.044], [-1.397, -2.213, -15.045], [-6.995, -6.461, -15.035], [-6.96, 0.582, -14.999], [-9.884, -5.008, -14.969], [-8.444, -2.198, -14.916], [-4.195, -0.807, -14.897], [-4.2, -7.855, -14.896], [-10.6, -2.848, -13.959], [-6.295, -1.574, -13.952], [-2.066, -0.089, -13.933], [-4.836, 1.456, -13.878], [-3.387, -2.948, -13.85], [-4.999, -5.718, -13.832], [-7.808, 2.535, -13.618], [-8.519, -0.579, -12.418], [-8.455, -3.969, -12.446], [-4.32, -0.38, -11.959], [-4.158, -8.079, -11.918], [-4.241, -4.276, -11.713], [-10.431, -0.019, -10.531], [-6.539, -4.232, -10.524], [-6.535, -0.031, -10.569], [-2.126, 0.012, -10.494], [-10.438, -4.2, -10.53], [-6.375, 2.127, -9.006], [-10.598, -2.129, -8.938], [-6.396, -6.365, -8.938], [-6.39, -2.09, -8.951], [-2.097, -2.123, -8.949], [-8.495, -6.372, -7.501], [-8.495, -2.124, -7.501], [-4.247, -6.372, -7.501], [-4.247, -2.124, -7.501], [-8.495, 2.124, -7.501], [-8.495, -4.248, -6.048], [-8.495, 0.0, -6.048], [-4.247, -4.248, -6.048], [-4.247, 0.0, -6.048], [0.0, 0.0, -6.048], [-10.618, -4.248, -4.501], [-10.618, 0.0, -4.501], [-6.371, -4.248, -4.501], [-6.371, 0.0, -4.501], [-2.124, 0.0, -4.501], [-6.371, 2.124, -2.952], [-10.618, -2.124, -2.952], [-6.371, -6.372, -2.952], [-6.371, -2.124, -2.952], [-2.124, -2.124, -2.952], [-8.495, -6.372, -1.5], [-8.495, -2.124, -1.5], [-4.247, -6.372, -1.5], [-4.247, -2.124, -1.5], [-8.495, 2.124, -1.5], [-8.495, -4.248, -0.047], [-8.495, 0.0, -0.047], [-4.247, -4.248, -0.047], [-4.247, 0.0, -0.047], [0.0, 0.0, -0.047], [-10.618, -4.248, 1.5], [-10.618, 0.0, 1.5], [-6.371, -4.248, 1.5], [-6.371, 0.0, 1.5], [-2.124, 0.0, 1.5], [-6.371, 2.124, 3.048], [-10.618, -2.124, 3.048], [-6.371, -6.372, 3.048], [-6.371, -2.124, 3.048], [-2.124, -2.124, 3.048], [-8.495, -6.372, 4.501], [-8.495, -2.124, 4.501], [-4.247, -6.372, 4.501], [-4.247, -2.124, 4.501], [-8.495, 2.124, 4.501], [-8.495, -4.248, 5.954], [-8.495, 0.0, 5.954], [-4.247, -4.248, 5.954], [-4.247, 0.0, 5.954], [0.0, 0.0, 5.954], [-10.618, -4.248, 7.501], [-10.618, 0.0, 7.501], [-6.371, -4.248, 7.501], [-6.371, 0.0, 7.501], [-2.124, 0.0, 7.501], [-6.477, 2.093, 9.069], [-10.621, -2.098, 9.066], [-6.304, -6.364, 9.022], [-6.336, -2.092, 9.043], [-2.041, -2.168, 9.081], [-4.25, 1.973, 10.38], [-4.217, -2.112, 10.477], [-8.461, -1.984, 10.529], [-4.224, -6.407, 10.559], [-8.482, 1.981, 10.661], [-8.583, -4.302, 11.508], [-3.279, -0.054, 11.768], [-4.541, -4.238, 11.914], [-0.42, -0.052, 12.085], [-8.364, -0.118, 12.471], [-7.08, -4.875, 13.7], [-2.646, -3.366, 13.753], [-9.918, -3.374, 13.723], [-5.782, -1.985, 13.74], [-7.151, 2.26, 13.76], [-4.279, -6.334, 14.073], [-4.27, 0.758, 14.084], [-4.936, -4.156, 14.954], [-12.059, -4.176, 15.071], [-9.262, -5.603, 15.061], [-3.592, -1.364, 15.122], [-6.421, 0.087, 15.126], [-6.391, -6.982, 15.121], [-10.671, -1.355, 15.145], [-7.804, -2.791, 15.149], [-9.156, 1.46, 15.191], [-1.425, -0.647, 16.646], [-8.513, -0.638, 16.673], [-5.67, -2.052, 16.648], [-2.846, -3.46, 16.663], [-7.094, -4.878, 16.654], [-9.943, -3.468, 16.674], [-7.087, 2.207, 16.687], [-4.271, -6.285, 16.692], [-4.269, 0.788, 16.703], [-4.965, -4.168, 18.227], [-12.048, -4.179, 18.254], [-9.223, -5.589, 18.248], [-3.554, -1.344, 18.252], [-10.634, -1.34, 18.256], [-6.385, 0.071, 18.258], [-6.384, -7.009, 18.257], [-9.217, 1.49, 18.272], [-7.8, -2.759, 18.263], [-4.259, 0.784, 19.833], [-7.09, -4.884, 19.821], [-5.679, -2.053, 19.829], [-1.431, -0.63, 19.828], [-4.262, -6.297, 19.834], [-2.846, -3.464, 19.827], [-7.089, 2.199, 19.841], [-9.921, -3.468, 19.835], [-8.506, -0.637, 19.833], [-3.549, -1.341, 21.418], [-6.382, -7.007, 21.421], [-4.969, -4.178, 21.412], [-9.212, 1.487, 21.427], [-12.046, -4.177, 21.434], [-10.632, -1.347, 21.414], [-6.382, 0.076, 21.416], [-9.213, -5.588, 21.424], [-7.801, -2.76, 21.425]]}}], "notes_on_the_results": {"notes": ["in cell 1 the two interfaces together are rich in the semiconductor's anions, as the search could choose among a face's endings and add atoms; a real contact with fewer to draw on could have another barrier", "at electron barriers under 0.10 eV the Fermi level is inside r²SCAN's own conduction band, whose electrons may hold the barrier up", "the search could add or remove atoms at the chemical potentials given, as if from a reservoir, and the interface energy includes what that gained; had the two crystals been their only source, with pure elements left over or the alloy's proportions shifted, the same cells would give 1.73 J/m², or less if those elements reacted in turn", "along (001) this ordered alloy is a stack of pure planes, and the search tried only three of each face's four endings, so which parent compound's layer meets the contact, and a surplus of up to a plane, may come from that limit or from only a slight preference"]}, "run_times": ["structure search with the learned potential PET-MAD, 7 runs (73 to 207 atoms): 361 to 908 s each on 16 vCPUs (AMD EPYC).", "r²SCAN relaxation in our DFT code (171 atoms): 473 s on 16 vCPUs (Intel Xeon).", "r²SCAN single point in our DFT code (171 atoms): 617 s on 60 vCPUs (AMD EPYC)."]}